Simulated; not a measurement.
{"property": "XPS core-level shifts at a defect", "host": "zinc-blende InP", "formula": "InP", "space_group": "F-43m", "defect": "Si on a site of P", "symbol": "Si_P(-1)", "charge": -1, "series": ["Core-level shifts of Si in zinc-blende InP", "Core-level shifts of the host's atoms around a guest on a site of P in zinc-blende InP"], "method": "Every value is calculated by DFT, and not measured, in the plane-wave PAW program VASP 6.6.1. The cell has 216 sites, on a lattice from r²SCAN in our DFT code, with one mean-value k-point, a cutoff of 320 eV and the PAW files In, P_GW and Si_GW. The In that gets a hole has In_d instead, whose d shell is in the valence, both with the hole and without, but not in the relaxation or the table of atoms. The start is the lowest state of this charge in an earlier search of many sites, shapes and spins, in r²SCAN and HSE06. Its relaxation is in the meta-GGA r²SCAN, as a closed shell. That state's bonds, charges and core levels are used to choose at most three atoms, within 5.5 Å of the defect. On that structure, r²SCAN, the screened hybrid HSE06 and the GGA PBEsol give each one's binding energy as the difference of two total energies (ΔSCF), without and with a whole core hole. Its electron leaves the cell, the valence electrons relax, and the atoms and the other core electrons are held. The hole has no spin, and there is no spin–orbit coupling. Such an energy holds a constant of the PAW file, so only its shift is given, from a reference in the same supercell. Our own code aligns each cell with the perfect one by its far atoms' core levels, and takes out the potential of a charged defect's images, as Kumagai and Oba's point charges (Phys. Rev. B 89, 195205) in the crystal's calculated static permittivity. Bader charges are from critic2, with the smooth valence density summed in the whole density's basins, so they can differ from all-electron ones. The warm-ups start from neutral atoms' density, which in a charged cell draws a harmless warning from VASP's mixer (BRMIX).", "definitions": "A positive shift is to a higher binding energy. It's that between two peaks of one sample, with one Fermi level, in the limit of few defects. A defect that moves the Fermi level also moves all the peaks together, which isn't counted. A charged defect's own potential is counted, with no screening by free carriers or by a nearby defect of the other sign. The initial-state part is from the Kohn–Sham core level in the ground state, and the screening part is the rest, which is negative where the electrons screen the hole better than at the reference. The final state is the one that an SCF with a closed shell reached, and there are no satellites, widths or intensities. Few atoms lie beside a dilute defect, so a shift doesn't show that its peak could be seen. A small v is a vacancy.", "lab_check": "This method missed its lab check, whose mark was a mean miss of 25%. On 36 shifts of a host's atom with one or two known bonds changed, r²SCAN's mean miss was 0.63 eV, or 56% of the measured shifts' mean size (59% in HSE06 and 52% in PBEsol). Of the 34 that were measured at 0.3 eV or more, it gave 33 the right sign and 1 almost no shift, but it gave the smaller shift of Si–H in silicon the wrong sign. All are lines of O, C, Si, Ge or As, so no metal's line was checked, and none was measured at a lone defect in a bulk crystal. They are of the same bond at a surface, at an interface or in a film, where its strain, screening and charge differ. Our shift was too large in 13 of the 14 where our defect was charged (mostly O–H), and too small in 15 of the 22 where it was neutral. On 6 shifts between two forms of a guest, mostly in heavily doped or implanted samples, r²SCAN's mean miss was 2.55 eV (89%), with every sign right. Most of that miss is from two shifts in SiO₂ between forms of opposite charge, which it made about 2.5 times too large.", "known_error": "In our tests in r²SCAN, a cell about twice as large moved 35 shifts at 16 charged defects by a mean 0.02 eV (1.5% of their mean size) and at most 0.08, and 12 shifts at 6 neutral ones by a mean 0.04 eV (6%) and at most 0.15, at a deep defect in silicon. A cutoff of 600 eV with harder PAW files for the light elements moved 20 shifts by a mean 0.01 eV (0.7%). Like atoms' core levels in the perfect cells differ by up to 0.04 eV, and mostly by under 0.01, so a shift of under 0.1 eV means little. Searching 47 defects again, with three times the random moves, found a state that was over 0.1 eV lower at 5 of their 154 stable charges (3%), all in oxides.", "notes": ["With one k-point, atoms that should be alike beside a deep defect in silicon can differ in their places and shifts, and the most shifted of them is the one given. This host's narrow gap probably gives it the same error.", "In our tests on a few gas molecules, the frozen core of this PAW file for Si made Si 2p shifts about 10% larger than all-electron ΔSCF's in PySCF with bonds to F or Cl, and about 20% with bonds to O.", "In our tests on a few gas molecules, the frozen core of this PAW file for P made P 2p shifts about 8% larger than all-electron ΔSCF's in PySCF."], "lines": [{"line": "Si 2p", "atom": "Si1", "which": "the defect's own Si", "neighbours_in_r²SCAN": "4 In at 2.53 Å", "Bader_charge_in_r²SCAN_e": -0.34, "against": "the line of Si_In(+1) in the same crystal", "shift_eV": {"r²SCAN": -3.42, "HSE06": -3.45, "PBEsol": -3.04}, "agreement_between_methods": "The three methods agree on the sign. They span 0.41 eV, or 12% of their mean size.", "parts_in_r²SCAN_eV": {"initial_state": -3.06, "screening": -0.36}, "alignment_and_images_included_in_r²SCAN_eV": -0.33, "reference_sites_in_r²SCAN": [{"neighbours": "4 P at 2.30 Å", "Bader_charge_e": 1.84}]}, {"line": "In 3d", "atom": "In4", "which": "the In whose bonds the defect changes most, or one of several such, which is on or near a site of its own, 2.5 Å from the nearest part of the defect", "neighbours_in_r²SCAN": "1 Si at 2.53 Å and 3 P at 2.58 Å", "Bader_charge_in_r²SCAN_e": 0.65, "against": "the line of In in the perfect crystal", "shift_eV": {"r²SCAN": -0.62, "HSE06": -0.63, "PBEsol": -0.57}, "agreement_between_methods": "The three methods agree on the sign. They span 0.06 eV, or 10% of their mean size.", "parts_in_r²SCAN_eV": {"initial_state": -0.55, "screening": -0.07}, "alignment_and_images_included_in_r²SCAN_eV": -0.17, "reference_sites_in_r²SCAN": [{"neighbours": "4 P at 2.56 Å", "Bader_charge_e": 0.82}]}, {"line": "P 2p", "atom": "P14", "which": "of the P at and around the defect, the one with the largest initial-state shift, which is on or near a site of its own, 4.2 Å from the nearest part of the defect", "neighbours_in_r²SCAN": "4 In at 2.54 to 2.58 Å", "Bader_charge_in_r²SCAN_e": -0.83, "against": "the line of P in the perfect crystal", "shift_eV": {"r²SCAN": -0.29, "HSE06": -0.3, "PBEsol": -0.27}, "agreement_between_methods": "The three methods agree on the sign. They span 0.03 eV, or 10% of their mean size.", "parts_in_r²SCAN_eV": {"initial_state": -0.29, "screening": 0.0}, "alignment_and_images_included_in_r²SCAN_eV": -0.16, "reference_sites_in_r²SCAN": [{"neighbours": "4 In at 2.56 Å", "Bader_charge_e": -0.82}]}], "structure_in_r²SCAN": {"shape": "One Si lies on a 4-fold site of P, with 4 In at 2.53 Å.", "largest_force_eV_per_Å": 0.02, "triplet_above_the_closed_shell_at_this_structure_and_k_point_eV": 1.64, "references": {"Si_In(+1)": "One Si lies on a 4-fold site of In, with 4 P at 2.30 Å."}, "primitive_cell_Å": ["2.9534 -2.9534 0.0000", "-2.9534 0.0000 -2.9533", "2.9534 2.9534 0.0000"], "supercell_matrix": [[-3, -6, -3], [-3, 0, 3], [-3, 0, -3]], "nearest_image_Å": 17.7}, "run_times": ["r²SCAN relaxation in VASP, with core levels and a triplet's single point, 2 runs (216 atoms): 706 to 985 s each on 16 vCPUs (AMD EPYC).", "r²SCAN relaxation of the perfect cell in VASP, with core levels (216 atoms): 286 s on 16 vCPUs (Intel Xeon).", "r²SCAN single point in VASP, and its Bader charges in critic2, 3 runs (216 atoms): 423 to 608 s each on 16 vCPUs (AMD EPYC, Intel Xeon).", "r²SCAN single points without a core hole and with each, in VASP, from a semilocal warm-up, 5 runs (216 atoms): 690 to 1,626 s each on 16 vCPUs (AMD EPYC, Intel Xeon).", "HSE06 single point without a core hole, in VASP, from a semilocal warm-up, 5 runs (216 atoms): 1,470 to 2,700 s each on 16 vCPUs (AMD EPYC, Intel Xeon).", "HSE06 single point with a core hole, in VASP, from a semilocal warm-up, 6 runs (216 atoms): 1,681 to 2,738 s each on 16 vCPUs (AMD EPYC, Intel Xeon).", "PBEsol single points without a core hole and with each, in VASP, from a semilocal warm-up, 5 runs (216 atoms): 291 to 725 s each on 16 vCPUs (AMD EPYC).", "PBEsol single point without a core hole, in VASP, from a semilocal warm-up (216 atoms): 126 s on 16 vCPUs (Intel Xeon)."]}